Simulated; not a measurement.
{"formula": "C14H18N4O3", "space_group": "P-1", "property": "band gap", "method": {"name": "HSE06, without phonons or spin–orbit coupling, but for the values that name the coupling", "program": "dft", "known_error": "In our tests on crystals of molecules or rare-gas atoms, HSE06's gap was 2 to 4.6 eV narrower than our G₀W₀'s and 3.8 narrower than one measured band gap, though 0.3 above one edge of absorption."}, "notes": ["Coordinates of k are in the reciprocal axes of the conventional cell."], "values": {"band_gap_eV": 4.31, "gap_type": "indirect, but nearly direct", "valence_top_at": "zone-boundary point k = (0, 0.5, 0)", "conduction_bottom_at": "zone-boundary point k = (0.5, 0, −0.5)", "least_direct_gap_eV": 4.34, "least_direct_gap_at": "zone-boundary point k = (−0.5, 0.5, 0.5)", "band_gap_with_spin_orbit_eV": 4.31}, "structure": {"cell": {"a": 7.758, "b": 10.301, "c": 10.489, "alpha": 105.96, "beta": 103.01, "gamma": 111.53}, "sites": [["C", "2i", 0.0073, 0.3138, 0.1326], ["C", "2i", 0.0683, 0.586, 0.2065], ["C", "2i", 0.1172, 0.4602, 0.1464], ["C", "2i", 0.1591, 0.2215, 0.9966], ["C", "2i", 0.1709, 0.684, 0.364], ["C", "2i", 0.1952, 0.8323, 0.4108], ["C", "2i", 0.2228, 0.6236, 0.4612], ["C", "2i", 0.2688, 0.4797, 0.0887], ["C", "2i", 0.2682, 0.1349, 0.5155], ["C", "2i", 0.2711, 0.9206, 0.5564], ["C", "2i", 0.2947, 0.711, 0.607], ["C", "2i", 0.3179, 0.8594, 0.6549], ["C", "2i", 0.3372, 0.5164, 0.6669], ["C", "2i", 0.4037, 0.9842, 0.135], ["H", "2i", 0.0923, 0.4652, 0.8166], ["H", "2i", 0.1086, 0.7098, 0.8222], ["H", "2i", 0.0898, -0.003, 0.9142], ["H", "2i", 0.0927, 0.6596, 0.1474], ["H", "2i", 0.1111, 0.0776, 0.4465], ["H", "2i", 0.1508, 0.8762, 0.3334], ["H", "2i", 0.2023, 0.5082, 0.4224], ["H", "2i", 0.1866, 0.4289, 0.5959], ["H", "2i", 0.2664, 0.1121, 0.866], ["H", "2i", 0.3101, 0.2514, 0.5812], ["H", "2i", 0.3331, 0.908, 0.183], ["H", "2i", 0.3606, 0.1335, 0.4508], ["H", "2i", 0.3504, 0.0696, 0.1443], ["H", "2i", 0.3686, 0.9199, 0.0235], ["H", "2i", 0.3795, 0.4979, 0.7639], ["H", "2i", 0.4137, 0.7117, 0.1783], ["H", "2i", 0.4428, 0.5127, 0.6137], ["H", "2i", 0.5117, 0.6264, 0.0657], ["O", "2i", 0.3041, 0.0668, 0.6134], ["O", "2i", 0.3462, 0.6629, 0.711], ["O", "2i", 0.3837, 0.9451, 0.7972], ["N", "2i", 0.0282, 0.1937, 0.0632], ["N", "2i", 0.1577, 0.0991, 0.9062], ["N", "2i", 0.2851, 0.3601, 0.0112], ["N", "2i", 0.3992, 0.618, 0.1045]], "relaxed_in": "r²SCAN+rVV10", "starting_structure": "a measured one from the Crystallography Open Database"}, "ground_state": {"method": "r²SCAN+rVV10", "program": "dft", "energy_above_hull_meV_per_atom": 206, "band_gap_eV": 3.47, "magnetic_order": "none"}, "notes_on_the_results": {"notes": ["Spin–orbit coupling doesn't change the gap in r²SCAN on this structure, and so is taken not to change HSE06's."]}, "run_times": {"this_property": ["HSE06 single point with band energies (78 atoms, 12 k-points, bands at 7 k-points): 49 s on 32 vCPUs (Intel Xeon).", "r²SCAN single point, 2 runs (78 atoms): 22 s (18 k-points) and 35 s (60 k-points) on 16 vCPUs (Intel Xeon).", "r²SCAN single point with band energies, 3 runs (78 atoms, 18 k-points): from 17 s (bands at 15 k-points) to 42 s (bands at 66 k-points) on 16 vCPUs (Intel Xeon), summing to 92 s.", "r²SCAN+SOC single point with band energies (78 atoms, 18 k-points, with a search for the band edges over many further k-points): 51 s on 16 vCPUs (Intel Xeon).", "Together these used 79 vCPU-minutes.", "Of these, the runs added for a study of the band edges with spin–orbit coupling (methods run: r²SCAN, r²SCAN+SOC) used 53 vCPU-minutes.", "A calculation may also rest on runs that weren't added for it."]}}